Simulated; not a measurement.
{"formula": "Gd2CBr2", "space_group": "P-3m1", "property": "relaxed structure and formation energy", "method": {"name": "r²SCAN+rVV10", "program": "dft", "known_error": "On layered crystals in our tests, it missed measured formation enthalpies by 0.08 eV per atom and volumes by 1.9% on average. Its competing phases and elements may have used any of our builds. Put on one zero, their energies agreed within 0.13 meV per atom in nine of ten, but about one magnetic run in fifty ended in another state."}, "notes": ["A learned potential took the relaxation's first steps, and DFT finished it. No distortion of lower symmetry was looked for, except any that an order of spins or orbitals brings, so the crystal may be unstable against one.", "The hull is built from a list of measured and predicted phases of these elements, in the same method. Most of those were relaxed by a learned potential and then loosely by DFT, which in a few left the potential's cell as it was.", "Our list of phases has no other structure of this formula, so none was compared.", "r²SCAN+rVV10 can choose the wrong magnetic order, or give one to a crystal that really has none."], "caution": "Some of these results are doubtful; see the notes after them.", "structure": {"cell": {"a": 3.794, "c": 9.787}, "sites": [["Gd", "2d", "1/3", "2/3", 0.1387], ["C", "1a", 0, 0, 0], ["Br", "2d", "1/3", "2/3", 0.6635]], "relaxed_in": "r²SCAN+rVV10", "before_relaxation": {"source": "a calculated one from the Alexandria database", "space_group": "P-3m1", "cell": {"a": 3.82, "c": 10.6}, "sites": [["Gd", "2d", "1/3", "2/3", 0.1287], ["C", "1a", 0, 0, 0], ["Br", "2d", "1/3", "2/3", 0.6875]]}}, "values": {"formation_energy_eV_per_atom": -1.459, "energy_above_hull_meV_per_atom": 15, "cohesive_energy_eV_per_atom": 5.31, "band_gap_eV": 0.54, "gap_is_direct": false, "least_direct_gap_eV": 0.62, "density_g_per_cm3": 6.62, "volume_Å3_per_atom": 24.4, "magnetic_order": "ferromagnetic", "kind_of_order_is_decided_in_this_method": false, "net_moment_μB_per_formula_unit": 14.0, "dimensions_of_bonding": 2, "is_polar": false, "nearest_neighbours_Å": {"Gd–C": 2.58, "Gd–Br": 2.92}, "neighbours": {"Gd": "3 C at 2.58 Å and 3 Br at 2.92 Å [GdC₃Br₃ octahedron, angles 81 to 95°]", "C": "6 Gd at 2.58 Å", "Br": "3 Gd at 2.92 Å"}, "shortest_distances_of_other_pairs_Å": {"Gd–Gd": 3.49}, "lowest_mixture_of_other_formulas": [{"formula": "Gd4C2Br5", "space_group": "C2/m", "share_of_atoms": 0.55, "formation_energy_eV_per_atom": -1.585, "structure_is_by_analogy": true}, {"formula": "Gd4C2Br3", "space_group": "Pnma", "share_of_atoms": 0.45, "formation_energy_eV_per_atom": -1.338}], "energy_above_that_mixture_meV_per_atom": 15}, "notes_on_the_results": {"notes": ["Another state ties with parallel spins, which are shown by convention.", "Through its 3 C and 3 Br, Gd shares edges with 9 Gd, and corners with 3 Gd (Gd–C–Gd 180°).", "The strongest bonds, judged by their lengths, form layers, and the shortest contact between those is Br–Br at 3.88 Å.", "The formation energy is relative to ferromagnetic hcp Gd, graphite and solid Br₂.", "The relaxed crystal is itself among the listed phases, one built by analogy.", "The magnetic order is undecided, since the lowest states are too close to rank with confidence.", "The gap depends on the order: in r²SCAN+rVV10 and on the same k-points, another state, with opposed spins and no net moment, has a gap that is 0.44 eV wider.", "The band gap is indirect, from Γ to M. Both edges of the gap belong to the majority spin. The least direct gap within one spin lies at M.", "At its size, the gap in r²SCAN+rVV10 is typically 20 to 40% too narrow, by our tests, and can be under half the real one."]}, "run_times": {"relaxation_and_ground_state": ["The learned potential PET-OMat, first guess at the structure, which DFT may not use (5 atoms): 7 s on 4 vCPUs (AMD EPYC).", "r²SCAN+rVV10 single point, 11 runs (spin-polarised): from 9 s (5 atoms, 72 k-points) to 20 s (5 atoms, 400 k-points, light settings) on 4 vCPUs (Intel Xeon), summing to 2.6 min.", "r²SCAN+rVV10 single point, 6 runs (spin-polarised, light settings): from 5 s (10 atoms, 128 k-points) to 22 s (20 atoms, 64 k-points) on 16 vCPUs, summing to 78 s.", "r²SCAN+rVV10 relaxation, 2 runs (5 atoms, 144 k-points, spin-polarised): 14 s (2 steps) and 22 s (7 steps) on 4 vCPUs (Intel Xeon).", "r²SCAN+rVV10 relaxation, 2 runs (spin-polarised): 9 s (5 atoms, 400 k-points, 3 steps) and 18 s (10 atoms, 200 k-points, 4 steps) on 16 vCPUs (Intel Xeon).", "r²SCAN+rVV10 single point with band energies (5 atoms, 400 k-points, bands at 139 k-points, spin-polarised): 11 s on 16 vCPUs (Intel Xeon).", "r²SCAN+rVV10 single point with band energies, 2 runs (5 atoms, 400 k-points, spin-polarised): 14 s (bands at 20 k-points) and 15 s (bands at 11 k-points) on 4 vCPUs (Intel Xeon).", "Together these used 46 vCPU-minutes."]}}